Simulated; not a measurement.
{"formula": "CaO3", "space_group": "Aea2", "property": "dielectric response", "method": {"name": "r²SCAN perturbation theory, at 0 K", "program": "dft", "known_error": "In our tests against measurements, in r²SCAN, electronic permittivities of main-group and closed-shell compounds were typically 4% too high (65 crystals), and static ones under 20 were 4% off (85, mostly measured at room temperature)."}, "notes": ["The indices and the reflectance, at normal incidence, hold well below the gap and above the vibrations, and the polarisability is by Clausius and Mossotti's relation. A single permittivity is a mean over directions, and the single index and the reflectance follow from the mean electronic permittivity. The principal indices are listed lowest first, and the birefringence is their spread.", "Tensors have x along a and y in the plane of a and b, and a Born tensor is that of the atom at its site's listed position, with a row for each direction of the field. An element's sites are numbered in the structure's order.", "The listed frequencies are harmonic, at Γ and transverse, with each degenerate set given once. Stability away from Γ wasn't calculated.", "The static permittivity is for a cell that keeps its shape, so it leaves out any part from a piezoelectric strain.", "The remaining notes are on the crystal's structure and ground state.", "The gap in r²SCAN is typically 20 to 30% too narrow, by our tests."], "structure": {"cell": {"a": 5.656, "b": 6.08, "c": 5.607}, "sites": [["Ca", "4a", 0, 0, 0], ["O", "4a", 0, 0, 0.468], ["O", "8b", 0.1319, 0.1465, 0.6217]], "relaxed_in": "r²SCAN", "starting_structure": "a calculated one from the Open Quantum Materials Database"}, "values": {"static_permittivity": 8.8, "electronic_permittivity": 3.01, "ionic_permittivity": 5.79, "refractive_index": 1.73, "principal_refractive_indices": [1.695, 1.74, 1.767], "birefringence": 0.072, "reflectance_below_the_gap": 0.072, "electronic_polarisability_Å3_per_formula_unit": 4.61, "static_permittivity_tensor": [[12.1, 0, 0], [0, 7.62, 0], [0, 0, 6.65]], "electronic_permittivity_tensor": [[3.03, 0, 0], [0, 3.12, 0], [0, 0, 2.87]], "born_charges_e": [{"site": "Ca", "mean": 2.39, "tensor": [[2.42, 0.21, 0], [-0.18, 2.4, 0], [0, 0, 2.36]]}, {"site": "O1", "mean": -0.12, "tensor": [[-0.02, 0.47, 0], [0.43, 0.17, 0], [0, 0, -0.5]]}, {"site": "O2", "mean": -1.14, "tensor": [[-1.2, -0.06, -0.07], [0, -1.28, -0.1], [0.18, 0.2, -0.93]]}], "infrared_active_frequencies_cm-1": [92, 148, 167, 175, 180, 237, 256, 291, 315, 320, 364, 364, 574, 769, 772, 928], "permittivity_that_each_adds": [2.08, 0.09, 0.02, 0.79, 0.36, 0.01, 1.21, 0.06, 0.05, 0.01, 0.5, 0.5, 0.04, 0.04, 0.03, 0.0], "other_optical_frequencies_cm-1": [162, 259, 359, 557, 916], "highest_polar_longitudinal_frequency_cm-1": 928}, "ground_state": {"method": "r²SCAN", "program": "dft", "energy_above_hull_meV_per_atom": 89, "magnetic_order": "none"}, "notes_on_the_results": {"notes": ["Of the 5.79 that the ions add to the mean permittivity, 2.08 comes from the vibration at 92 cm⁻¹ (kinetic energy 57% O and 43% Ca), 1.21 from that at 256 cm⁻¹ (53% Ca and 47% O) and 0.79 from that at 175 cm⁻¹ (72% O and 28% Ca). The polar vibrations' mean frequency, weighted by what each adds and taken over inverse squares, is 135 cm⁻¹.", "The lowest optical vibration's kinetic energy is 57% O and 43% Ca, and the highest one's 100% O."]}, "run_times": {"this_property": ["r²SCAN DFPT Γ-point phonons, permittivity and Born charges with their ground state (8 atoms, 96 k-points, further k-points of its own for the field's response): 15 s on 16 vCPUs (AMD EPYC)."]}}